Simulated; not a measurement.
{"formula": "Rb3K3ZnF8", "space_group": "R-3m", "property": "band gap", "method": {"name": "HSE06, without phonons or spin–orbit coupling, but for the values that name the coupling", "program": "dft"}, "notes": ["Coordinates of k are in the reciprocal axes of the conventional cell."], "structure": {"cell": {"a": 7.464, "c": 18.934}, "sites": [["Rb", "9d", 0.5, 0, 0.5], ["K", "9e", 0.5, 0, 0], ["Zn", "3a", 0, 0, 0], ["F", "6c", 0, 0, 0.2557], ["F", "18h", 0.1325, 0.8675, 0.0625]], "relaxed_in": "r²SCAN", "starting_structure": "a calculated one from the Alexandria database"}, "values": {"band_gap_eV": 6.49, "gap_type": "indirect", "valence_top_at": "zone-boundary point k = (0, 0, 1.5)", "conduction_bottom_at": "Γ", "least_direct_gap_eV": 6.54, "least_direct_gap_at": "Γ", "band_gap_with_spin_orbit_eV": 6.48}, "ground_state": {"method": "r²SCAN", "program": "dft", "energy_above_hull_meV_per_atom": 42, "band_gap_eV": 5.02, "magnetic_order": "none"}, "notes_on_the_results": {"notes": ["The gap with spin–orbit coupling is HSE06's, less the 0.01 eV that the coupling takes from the gap in r²SCAN on this structure."], "on_the_method": {"known_error": "In our tests on 19 halides to which it gave over 6 eV, HSE06 was 2 eV narrower than the measured gap on average."}}, "run_times": {"this_property": ["HSE06 single point with band energies (15 atoms, 16 k-points, bands at 3 k-points): 10 s on 16 vCPUs (AMD EPYC).", "r²SCAN+SOC single point with band energies (15 atoms, 3×3×3 k-mesh, with a search for the band edges over many further k-points): 19 s on 16 vCPUs (Intel Xeon).", "Together these used 7.7 vCPU-minutes.", "Of these, the runs added for a study of the band edges with spin–orbit coupling (methods run: r²SCAN+SOC) used 5.1 vCPU-minutes.", "A calculation may also rest on runs that weren't added for it."]}}